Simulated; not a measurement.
{"formula": "FeOCl", "space_group": "Pmmn", "property": "the elastic constants, and the bulk, shear and Young's moduli", "method": {"name": "small strains, starting from the crystal as relaxed in rVV10", "program": "VASP 6.6.1", "run_in": "rVV10", "as_run": ["VASP strained the relaxed crystal, in rVV10."], "by_quantity": ["bulk modulus: rVV10, Hill's mean"], "in_general": "The cell is strained slightly along each independent direction, its atoms are relaxed, and the elastic constants are read from the stresses, in the ground state's own method and magnetic order. The moduli are Hill's means for a dense polycrystal at 0 K. They say how a perfect crystal gives at first, and nothing of when it yields or breaks. Our DFT code, VASP or ABINIT gives the forces and stresses, and our own scripts fit the constants to them. Outside our DFT code they also relax the atoms, and they correct VASP's stress for its cutoff."}, "notes": ["VASP strained the relaxed crystal, in rVV10."], "caution": "Some of these results are doubtful; see the notes after them.", "values": {"bulk_modulus_in_GPa": 44, "shear_modulus_in_GPa": 25, "Young's_modulus_in_GPa": 64}, "structure": {"origin_choice": 2, "cell": {"a": 3.405, "b": 3.669, "c": 7.79}, "sites": [["Fe", "2a", 0.25, 0.25, 0.1249], ["O", "2b", 0.25, 0.75, 0.0537], ["Cl", "2b", 0.25, 0.75, 0.6632]], "relaxed_in": "rVV10", "starting_structure": "a measured one from the Crystallography Open Database"}, "notes_on_the_results": {"notes": ["Elastic constants in GPa (atoms relaxed under strains of about 1%, x along a and y in the plane of a and b, averaged over magnetic domains): C₁₁ = 124, C₁₂ = 55.6, C₁₃ = 19.9, C₂₂ = 139, C₂₃ = 16.8, C₃₃ = 38.9, C₄₄ = 14.2, C₅₅ = 16.2, C₆₆ = 45.3.", "A polycrystal, by Hill's mean: bulk modulus 44.2 GPa, shear modulus 25.4 GPa, Young's modulus 63.9 GPa, Poisson's ratio 0.26. The crystal is so anisotropic that the mean is only a rough guide, since Reuss's and Voigt's bounds put the bulk modulus between 34.4 and 54.0 GPa."]}, "run_times": {"this_calculation": ["The learned potential PET-OMat, finite-difference Hessian to precondition DFT's relaxation, 9 runs (12 atoms): 9 to 12 s each on 4 vCPUs (Intel Xeon), summing to 92 s.", "VASP, rVV10 relaxation in a fixed cell for the elastic constants, 9 runs (12 atoms, 1,152 k-points, spin-polarised): from 65 min (1 step) to 7.2 h (4 steps) on 16 vCPUs, summing to 29 h.", "VASP, rVV10 single point for the elastic constants (12 atoms, 1,152 k-points, spin-polarised): 49 min on 16 vCPUs (Intel Xeon).", "Together these used 470 vCPU-hours."]}}